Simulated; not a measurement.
{"formula": "Cs2AgNpI6", "space_group": "P-3m1", "property": "refractive index and optical absorption", "method": {"name": "r²SCAN+rVV10 by independent particles, moved to HSE06's gap, without excitons, local fields, phonons or spin–orbit coupling", "program": "dft", "known_error": "We have no test on magnets, and in our tests on 54 other crystals with direct gaps over 1.2 eV, it missed the refractive index measured below the gap by 3% on average."}, "notes": ["In a magnet one shift for all transitions is crude, and those within an ion's own shell, which colour many such crystals, are missing. With Np, spin–orbit coupling could lower the edge by anything from almost nothing to about 1.2 eV, and no value from this spectrum is corrected for that. If p, d or f levels of Np and I form a band edge, spin–orbit coupling mixes them, which can brighten a weak or forbidden transition, though not one that parity forbids, and can shrink the spread between polarisations. r²SCAN+rVV10 misplaces the f levels of Np, so the transitions from or to them are unreliable.", "Spin–orbit coupling, which is left out, splits a partly filled f shell, and may change the gap and this spectrum markedly.", "The onsets share the error of HSE06's gap. We have no test on such magnets, and in our tests on four magnetic dioxides of actinides HSE06 missed the measured gap by 0.3 eV on average.", "The remaining notes are on the crystal's structure and ground state.", "A partly filled 5f shell has several states in r²SCAN, and a calculation can end in one that is up to 0.1 eV per atom above the lowest, with another gap and another ranking of the magnetic orders.", "The ground state's moments on neptunium are the spins alone, without the orbital moments that spin–orbit coupling brings. The real moments on neptunium, and their order, may be quite different, or they may vanish.", "r²SCAN puts the filled 5f levels of neptunium too high and the empty ones too low, so the real gap may be much wider than r²SCAN's, as it was by 1.5 to 2 eV in our tests of three dioxides.", "r²SCAN+rVV10 can choose the wrong magnetic order, or give one to a crystal that really has none."], "caution": "The crystal's structure or ground state is in some doubt; see the notes after the results.", "values": {"refractive_index_at_long_wavelengths": 1.96, "electronic_permittivity": 3.84, "refractive_index_at_589_nm": 2.02, "refractive_index_at_589_nm_by_polarisation": {"across c": 2.01, "along c": 2.04}, "birefringence_at_long_wavelengths": 0.02, "birefringence_at_589_nm": 0.026, "abbe_number": 21, "onset_of_direct_absorption_at_1_per_μm_eV": 3.76, "onset_above_band_gap_eV": 0.61, "onset_of_direct_absorption_at_10_per_μm_eV": 4.13, "direct_absorption_at_589_nm_per_μm": 0, "efficiency_of_an_ideal_solar_cell_0.5_μm_thick_by_direct_absorption_percent": 0.8}, "structure": {"cell": {"a": 8.384, "c": 7.048}, "sites": [["Cs", "2d", "1/3", "2/3", 0.2514], ["Ag", "1a", 0, 0, 0], ["Np", "1b", 0, 0, 0.5], ["I", "6i", 0.1731, 0.8269, 0.756]], "relaxed_in": "r²SCAN+rVV10", "starting_structure": "a calculated one from the Alexandria database"}, "ground_state": {"method": "r²SCAN+rVV10", "program": "dft", "energy_above_hull_meV_per_atom": 0, "magnetic_order": "ferromagnetic", "kind_of_order_is_decided_in_this_method": false}, "notes_on_the_results": {"notes": ["Every transition is moved up by 1.38 eV, which makes the least direct gap 3.24 eV, as in HSE06. The band gap in HSE06 is 3.15 eV, and without phonons nothing is absorbed between the two.", "The transition across r²SCAN+rVV10's least direct gap, at H, is forbidden or nearly so: its Kane energy 2|p|²/m is under 0.01 eV. The first transition at that point whose mean Kane energy is 1 eV or more lies 1.15 eV higher.", "Direct absorption that is under 1 per μm, but can still matter in a thick piece, begins at the least direct gap of 3.24 eV.", "Some polarisation reaches 1 per μm at 3.62 eV, and each has done so by 3.66 eV. But they don't all reach it at once until 3.98 eV. By axis, it is first reached at 3.62 eV across c and 3.65 eV along c.", "Up to 10 eV, the mean ε₂, smoothed by 0.1 eV, has peaks of 1.6 at 4.4 eV and 6.5 at 8.3 eV.", "Sunlight (AM1.5G) offers 1.2 mA/cm² above the band gap of 3.15 eV, of which a film 500 nm thick on a mirror, with no reflection at its front, absorbs 0.3 by direct transitions. With only the radiative loss of a perfect absorber with that gap, a film's efficiency would be 0.8%.", "The remaining notes are on the crystal's structure and ground state.", "The magnetic order is undecided, since the lowest states are too close to rank with confidence. The spins lie 7.0 Å or more apart and hardly couple, so they would be paramagnetic at all but the lowest temperatures."]}, "run_times": {"this_property": ["HSE06 single point with band energies, 2 runs (10 atoms, 18 k-points, bands at 3 k-points, spin-polarised): 2.9 to 5.6 min each on 16 vCPUs (Intel Xeon).", "PBEsol+U single point, 6 runs (10 atoms, 9 k-points, spin-polarised): 10 s to 2.5 min each on 4 vCPUs (Intel Xeon), summing to 8.6 min.", "PBEsol+U search for the lowest filling of the orbitals (10 atoms, 9 k-points, spin-polarised, light settings): 88 s on 4 vCPUs (Intel Xeon).", "r²SCAN+rVV10 single point with independent-particle optics, 2 runs (10 atoms, 144 k-points, spin-polarised): 77 s (1 k-point for the optics, 35 empty bands) and 7.0 min (83 empty bands, k·p interpolation between the k-points) on 16 vCPUs (Intel Xeon).", "Together these used 5.1 vCPU-hours."]}}